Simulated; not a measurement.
{"formula": "CuFeF6", "space_group": "R-3", "property": "Bader charges", "method": {"name": "r²SCAN+U (U = 3 eV on Cu and 2.5 eV on Fe), with Bader's analysis of the density", "program": "our DFT code", "known_error": "In our tests on over 100 crystals, our DFT code's and VASP's mean charges of an element differed by 0.01 e in the median, and by about 0.3 e at most, in perchlorates, where our DFT code's match a calculation with all the electrons."}, "notes": ["A Bader charge is not an oxidation state: in a salt it's usually smaller, and in an alloy it also counts how the atoms share the space.", "Our own script averages the atoms' charges, and gives any maximum of the density on a bond between two like atoms of a non-metal or metalloid to those atoms.", "The remaining notes are on the crystal's structure and ground state.", "In our tests on five chlorides and bromides, the gap in r²SCAN with a U was up to 1.5 eV too narrow. We have tested no fluoride, whose gap may be several eV too narrow.", "r²SCAN+U can choose the wrong magnetic order, or give one to a crystal that really has none.", "Where Cu is beyond divalent, the gap and the moments can be false: r²SCAN with a U gave both to LaCuO₃, whose films are paramagnetic metals (Wang et al., arXiv:2504.07369, 2025)."], "values": {"mean_charges_e": {"Cu": 1.8, "Fe": 2.19, "F": -0.67}, "mean_basin_volumes_Å3": {"Cu": 7.0, "Fe": 7.0, "F": 13.5}}, "structure": {"cell": {"a": 4.989, "c": 13.208}, "sites": [["Cu", "3a", 0, 0, 0], ["Fe", "3b", 0, 0, 0.5], ["F", "18f", 0.0037, 0.3858, 0.7494]], "relaxed_in": "r²SCAN+U (U = 3 eV on Cu and 2.5 eV on Fe)", "starting_structure": "a calculated one from the Alexandria database"}, "ground_state": {"method": "r²SCAN+U", "program": "our DFT code", "energy_above_hull_meV_per_atom": 0, "magnetic_order": "ferrimagnetic"}, "run_times": {"this_property": ["Our DFT code, r²SCAN+U single point with Bader charges (8 atoms, 432 k-points, spin-polarised): 29 s on 4 vCPUs (AMD EPYC)."]}}